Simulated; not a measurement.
{"formula": "YAsO4", "space_group": "I4_1/amd", "property": "point defect", "of": {"defect": "Zr on Y's site"}, "method": {"name": "HSE06 supercell at one k-point, with the atoms held where r²SCAN left them after a search in PBEsol, and corrected for its size", "program": "VASP 6.6.1, with our DFT code for the band gap and the permittivities, and pydefect 0.10.1 for the correction"}, "notes": ["Charges from +2 to −1 were calculated, in a supercell of 48 atoms whose images lie 9.5 Å apart. There, at one mean-value k-point, away from Γ, VASP relaxed 13 defect structures with PBEsol, and then, with r²SCAN, the best at each charge that the defect held. A relaxation stops, often at its first step in the second functional, once it is predicted to gain under 4 meV more in the first or 8 meV in the second, and that gain is counted. One that runs out of steps may have up to 50 meV left. The size correction (after Kumagai and Oba) uses a static permittivity of 8.9 to 10.2 by axis.", "Where Zr has a partly filled d or f shell, its levels are less sure, since its structures and spins come from semilocal functionals, and a hybrid too can misplace such a shell.", "Only the nearest neighbours are listed, so longer bonds may be left out.", "The remaining notes are on the crystal's structure and ground state.", "The gap in r²SCAN is typically 20 to 30% too narrow, by our tests."], "caution": "Some of these results are doubtful; see the notes after them.", "structure": {"origin_choice": 2, "cell": {"a": 7.067, "c": 6.297}, "sites": [["Y", "4a", 0, 0.75, 0.125], ["As", "4b", 0, 0.25, 0.375], ["O", "16h", 0, 0.0686, 0.2008]], "relaxed_in": "r²SCAN", "starting_structure": "a calculated one from the Materials Project"}, "values": {"host_band_gap_eV": 6.11, "stable_charges": [1, -1], "transition_levels": [{"charges": "+1/-1", "above_valence_band_eV": 4.74, "below_conduction_band_eV": 1.37}]}, "ground_state": {"method": "r²SCAN", "program": "our DFT code", "energy_above_hull_meV_per_atom": 0, "magnetic_order": "none"}, "notes_on_the_results": {"notes": ["VASP then ran HSE06 on three of the defect's structures and on the perfect cell, with the atoms held. Those are the states that were stable in r²SCAN or might become so, with any other spin that lay lowest in PBEsol but that neither of the two could hold, and the hybrid hasn't tested any other charge. The valence-band top is the perfect cell's highest level, moved by r²SCAN's step from its k-point to the true top, and the gap of 6.1 eV is HSE06's by our DFT code.", "As the Fermi level rises through the gap, the defect's charge goes from +1 to −1. (+1/−1) lies 4.74 eV above the valence-band top and 1.37 eV below the conduction-band bottom. It takes more than one electron at once (negative U), and there the charge 0 lies 0.41 eV higher.", "Counting from the valence-band top, the study from r²SCAN's energies, in the same gap, has (+1/0) at 4.48 eV; (0/−1) unsettled at 4.83 eV. That study's energy at a charge of 0 isn't plain r²SCAN's, whose self-interaction tends to spread a carrier. The trapped electron's energy is taken from its orbital, as calculated in the same structure without that carrier. Not all of that study's levels are settled.", "At a charge of +1, it has 8 O at 2.20 to 2.30 Å, where Y had 8 O at 2.30 to 2.42 Å. At a charge of −1, it has 8 O at 1.85 to 2.40 Å, where Y had 8 O at 2.30 to 2.42 Å.", "With self-interaction taken out, the study in r²SCAN traps an electron 1.63 eV from the conduction-band bottom, at a charge of 0. Methods can differ by half an eV or more on such a carrier, even on one structure.", "HSE06 often makes so wide a gap too narrow, by a few tenths of an eV or, in the widest, by over 2 eV, so levels may lie further from one edge or both than is given, and one just inside the true gap may be missed."], "on_the_method": {"known_error": "Twenty donors' levels were 0.13 eV from measured ones on average, but the eight deeper than 0.1 eV were 0.3 off and the worst 1.2."}}, "run_times": {"this_property": ["Our DFT code, r²SCAN single point (12 atoms, 4×4×4 k-mesh): 3 s on 4 vCPUs (Intel Xeon 6975P-C).", "Our DFT code, HSE06 single point with band energies (12 atoms, 32 k-points, bands at 2 k-points): 23 s on 16 vCPUs (AMD EPYC).", "Our DFT code, r²SCAN single point with band energies (12 atoms, 5×5×5 k-mesh, bands at 4 k-points): 7 s on 4 vCPUs (AMD EPYC).", "Our DFT code, r²SCAN DFPT Γ-point phonons, permittivity and Born charges with their ground state (12 atoms, 4×4×4 k-mesh, further k-points of its own for the field's response): 17 s on 16 vCPUs (AMD EPYC).", "pydefect, finite-size charge corrections, 18 runs: 2 to 3 s each on 4 vCPUs, summing to 39 s.", "Its runs, timed or not, include those on the perfect crystal, and the semilocal search for the defect's structures."]}}